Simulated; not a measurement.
{"formula": "Mn2Fe3Nb(PO4)6", "space_group": "R3", "property": "effective masses", "method": {"name": "r²SCAN+U without spin–orbit coupling or phonons, as the bare bands' conductivity masses, averaged over each edge's carriers at 300 K", "program": "The DFT code and BoltzTraP2 26.3.1"}, "notes": ["A carrier's mass is the harmonic mean over directions.", "The distance to the next band is the least at one k-point, among the states within 0.1 eV of the edge.", "A density-of-states mass is that of one band with both spins which would hold as many carriers.", "The moments are held in their order, which a real crystal may have lost at 300 K. Another order, even of nearly the same energy, can halve or double a heavy mass.", "These masses can depend strongly on the U, and with the same U two codes differed by a quarter in one of our tests. Real carriers in such a crystal may hop as small polarons, which are left out.", "The remaining notes are on the crystal's structure and ground state.", "In our tests on oxides, the gap in r²SCAN with a U missed measured ones by 0.5 eV on average, and was about as often too wide as too narrow.", "r²SCAN+U can choose the wrong magnetic order, or give one to a crystal that really has none."], "caution": "Some of these results are doubtful; see the notes after them.", "structure": {"cell": {"a": 8.616, "c": 21.07}, "sites": [["Mn", "3a", 0, 0, -0.0003], ["Mn", "3a", 0, 0, 0.4959], ["Fe", "3a", 0, 0, 0.1423], ["Fe", "3a", 0, 0, 0.3503], ["Fe", "3a", 0, 0, 0.6398], ["Nb", "3a", 0, 0, 0.8508], ["P", "9b", 0.0035, 0.7105, 0.2457], ["P", "9b", 0.0362, 0.369, 0.4093], ["O", "9b", 0.0073, 0.1917, 0.8026], ["O", "9b", 0.0116, 0.8307, 0.9154], ["O", "9b", 0.0249, 0.1877, 0.4189], ["O", "9b", 0.1394, 0.6729, 0.9729], ["O", "9b", 0.1378, 0.4693, 0.351], ["O", "9b", 0.1427, 0.6751, 0.8525], ["O", "9b", 0.166, 0.4839, 0.7403], ["O", "9b", 0.1695, 0.6893, 0.24]], "relaxed_in": "r²SCAN+U (U = 1.7 eV on Mn and 2.5 eV on Fe)", "starting_structure": "a calculated one from the Materials Project"}, "values": {"electron_mass_mₑ": 33, "electron_masses_by_direction_mₑ": {"in the ab plane": 43, "along c": 22}, "electron_density_of_states_mass_mₑ": 9.0, "effective_density_of_conduction_states_at_300_K_per_cm3": 6.8e+20, "conduction_bottom_at": "Γ", "distance_to_the_next_conduction_band_of_its_spin_eV": 0.0, "distance_to_the_conduction_bottom_of_the_other_spin_eV": 0.18, "hole_mass_mₑ": 4.7, "hole_masses_by_direction_mₑ": {"in the ab plane": 11, "along c": 2.2}, "hole_density_of_states_mass_mₑ": 6.8, "effective_density_of_valence_states_at_300_K_per_cm3": 4.4e+20, "valence_top_at": "Γ", "distance_to_the_next_valence_band_of_its_spin_eV": 0.0, "distance_to_the_valence_top_of_the_other_spin_eV": 0.33}, "ground_state": {"method": "r²SCAN+U", "program": "dft", "energy_above_hull_meV_per_atom": 7, "magnetic_order": "ferrimagnetic"}, "notes_on_the_results": {"notes": ["Two bands of one spin meet at the valence top, to within 5 meV."], "on_the_method": {"known_error": "We have no test on magnets or on bands as narrow as its electrons' and holes', whose masses depend strongly on the functional and the U, and whose real carriers often hop as small polarons."}}, "run_times": {"this_property": ["r²SCAN+U single point with band energies, 6 runs (36 atoms, 98 k-points, spin-polarised): from 27 s (bands at 1 k-point) to 6.2 min (bands at 320 k-points) on 16 vCPUs (AMD EPYC), summing to 20 min.", "BoltzTraP2, band interpolation and Boltzmann transport (36 atoms, 17 bands, 434 irreducible k-points): 6 s on 4 vCPUs (AMD EPYC).", "Together these used 5.4 vCPU-hours."]}}